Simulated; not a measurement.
{"formula": "Ba6Bi3O", "space_group": "Cmc2_1", "property": "electric field gradients and quadrupole couplings", "method": {"name": "r²SCAN+rVV10", "program": "dft", "known_error": "In our tests on 74 crystals, none a known magnet or with a U, 83 quadrupole couplings lay typically 10% from the measured ones, but small ones can be far off, and in four salts with nearly degenerate d orbitals Fe's Mössbauer splittings were mostly 1.6 to 3 times too large."}, "notes": ["The gradients are for atoms at rest. Vzz is the tensor's principal value of largest size. A coupling is the size of eQVzz/h, for the isotope's tabulated quadrupole moment Q (Stone, IAEA, INDC(NDS)-0833, 2021, and for Bi arXiv:2503.19488). A site's number counts its element's sites in the structure's order. The gradients are calculated with harder PAW data than usual, which can change the gradients at elements other than Bi by about a tenth.", "Spin–orbit coupling is left out, which can move the gradients at and beside Bi. In our tests it moved some heavy elements' by next to nothing, and Bi's in Bi₂Se₃ by over half.", "The gradients are those of the magnetic state, whose order, uneven filling of the orbitals or slight distortion can give a site a gradient or an asymmetry that the structure's symmetry forbids. Where it makes a site's atoms differ, the largest is given. An NQR line leaves out the hyperfine field of that order, which would split it.", "The remaining notes are on the crystal's structure and ground state.", "r²SCAN+rVV10 can give a metal moments that are too large, or that the real one lacks, and can choose the wrong order."], "caution": "Some of these results are doubtful; see the notes after them.", "structure": {"cell": {"a": 13.512, "b": 16.732, "c": 8.026}, "sites": [["Ba", "4a", 0, 0.0478, 0], ["Ba", "4a", 0, 0.2126, 0.4359], ["Ba", "8b", 0.1459, 0.2569, 0.9859], ["Ba", "8b", 0.1534, 0.4836, 0.4377], ["Bi", "4a", 0, 0.3767, 0.7173], ["Bi", "8b", 0.1783, 0.105, 0.6691], ["O", "4a", 0, 0.1859, 0.1195]], "relaxed_in": "r²SCAN+rVV10", "starting_structure": "a calculated one from the Alexandria database"}, "values": {"sites": {"Ba1": {"Vzz_1e21_V_per_m2": -9.68, "asymmetry": 0.67, "isotope": "137Ba", "quadrupole_coupling_size_MHz": 55.3, "highest_NQR_line_MHz": 29.6}, "Ba2": {"Vzz_1e21_V_per_m2": -17.5, "asymmetry": 0.26, "isotope": "137Ba", "quadrupole_coupling_size_MHz": 99.6, "highest_NQR_line_MHz": 50.4}, "Ba3": {"Vzz_1e21_V_per_m2": -11.7, "asymmetry": 0.68, "isotope": "137Ba", "quadrupole_coupling_size_MHz": 66.6, "highest_NQR_line_MHz": 35.8}, "Ba4": {"Vzz_1e21_V_per_m2": 5.05, "asymmetry": 0.53, "isotope": "137Ba", "quadrupole_coupling_size_MHz": 28.8, "highest_NQR_line_MHz": 15.1}, "Bi1": {"Vzz_1e21_V_per_m2": -13.7, "asymmetry": 0.86, "Vzz_axis": "at 40° to its shortest bond (to Ba)", "isotope": "209Bi", "quadrupole_coupling_size_MHz": 140, "highest_NQR_line_MHz": 21.8}, "Bi2": {"Vzz_1e21_V_per_m2": -16.5, "asymmetry": 0.65, "Vzz_axis": "at 44° to its shortest bond (to Ba)", "isotope": "209Bi", "quadrupole_coupling_size_MHz": 168, "highest_NQR_line_MHz": 27.0}, "O": {"Vzz_1e21_V_per_m2": -0.63, "asymmetry": 0.09, "isotope": "17O", "quadrupole_coupling_size_MHz": 0.388, "highest_NQR_line_MHz": 0.116}}}, "ground_state": {"method": "r²SCAN+rVV10", "program": "dft", "energy_above_hull_meV_per_atom": 120, "magnetic_order": "ferromagnetic", "kind_of_order_is_decided_in_this_method": false}, "notes_on_the_results": {"notes": ["By Löwdin's projections, Bi1's p orbital along the axis of Vzz holds 1.33 electrons, and the two across it 1.32 each on average; Bi2's p orbital along the axis of Vzz holds 1.34 electrons, and the two across it 1.33 each on average. These counts move charge from anions to cations, so they compare only between sites with like neighbours, and to about 0.03 electron. In our tests an imbalance of under 0.2 electron followed the gradient poorly.", "At Ba1, Ba2, Ba3, Ba4 and O, a coarser mesh of k-points may change the gradient by up to a quarter, or by 0.04 × 10²¹ V/m² where it is small.", "Where the asymmetry is near 1, Vzz's sign and axis say little."]}, "run_times": {"this_property": ["r²SCAN+rVV10 single point with electric field gradients, 2 runs (20 atoms, spin-polarised, 800 eV cutoff): 9.0 min (90 k-points) and 22 min (200 k-points) on 16 vCPUs (AMD EPYC).", "r²SCAN+rVV10 single point (20 atoms, 90 k-points, spin-polarised): 3.0 min on 16 vCPUs (AMD EPYC).", "Together these used 9.1 vCPU-hours."]}}